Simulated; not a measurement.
{"title": "Selective deposition: binding and first reactions of Mo(PhEt)₂ [bis(ethylbenzene)molybdenum] on AlN(0001), with NH₂ on three in four of the top Al atoms and NH₃ on the rest", "notation": "A star marks what is bound to the surface. ·H marks a molecule or ligand that has taken up a hydrogen. PhEt is ethylbenzene.", "series": [{"series": "Selective deposition: Mo(PhEt)₂ [bis(ethylbenzene)molybdenum] on each surface", "what_changes": "the surface"}, {"series": "Selective deposition: each precursor on AlN(0001), with NH₂ on three in four of the top Al atoms and NH₃ on the rest", "what_changes": "the precursor"}], "method": {"slab": "The slab was cut from the bulk crystal, with 4 bilayers, and H on three in four of the back's N atoms, which fills its bands. The lowest 2 bilayers and those H are held. The best arrangements from annealing with the learned potential PET-MAD-S were at most 0.01 eV lower in DFT. For this record DFT relaxed all but the 57 held atoms of the slab's 144 (Al₄₈N₆₀H₃₆), in a periodic cell of 10.75 by 10.75 Å at 120° (1.00 nm²) that is 35 Å high.", "dft": "Plane-wave PAW DFT, with a cutoff of 510 eV (around which the plane waves fade out), the Γ point alone, Gaussian smearing of 0.01 eV and a dipole correction. Each gas is one molecule in a box, at the same cutoff. Structures were converged on r²SCAN+rVV10's own forces, to 0.03 eV/Å unless a doubt says otherwise, by our optimiser, in which a learned potential only chooses the next point. Each energy is then a single point with a search for lower electronic states, magnetic ones included. The values in HSE06-D3(BJ), optB88-vdW and rev-vdW-DF2 are such single points on r²SCAN+rVV10's structures, and not those methods' own minima or saddles. ωB97M-V was run only where r²SCAN+rVV10 gives the slab a gap of over 1.2 eV in all the states concerned.", "search_for_poses": "Poses of the whole molecule were proposed by the learned potential PET-MAD-S 1.6.0 and another learned potential, from 240 starts and by brief heating. DFT relaxed 7 of the lowest. The bound state is the lowest that stayed whole, of those and of the reactions' own starts, and a lower one may exist.", "search_for_reactions": "The sorts of reaction were chosen by rule, from the molecule's groups and the face's sites. Each was searched with the potential PET-MAD (PET-MAD-S 1.6, learned from r²SCAN without spin), with D3(BJ) added, from many docked starts at a few sites of each kind and from the lowest poses, by climbing from half-made bonds and by driving them. A second search with a learned potential proposed further paths. DFT followed the likeliest paths of the likeliest sorts, going by their tops and by how firmly their products are held. A product is its own path's, where one was joined, and a lower one may lie at another site. No barrier was searched for between the gas, the bound state and a path's own start. A lower path, or another reaction altogether, may exist.", "warnings": "The optimiser's points go through the program's interface for dynamics, which can warn of a trajectory's energy whenever the search jumps to an unrelated structure. A real change of electronic state at a given structure shows against its single point, and is then listed as a doubt.", "states": "All of these are r²SCAN+rVV10's, unless a key names another method. An atom's number is its place in the cell, and a bonded neighbour is any atom within about 1.3 times the sum of the covalent radii, which at a saddle can be a mere contact. An imaginary wavenumber is from DFT's curvature along a direction that the optimiser's model gave, so its size is a lower limit. Atoms' moments are Hirshfeld's. A slab's gap and edges are those of the whole thin slab at its k-points, surface states and underside included, so they aren't the material's own. Where a molecule has no bound empty level, its LUMO is a state of its box. The dipole is the whole cell's, and is positive where its positive end is on top. Lists of vibrations hold the other atoms still, and so can give a smaller imaginary one. Positions are those of the molecule and the atoms that hold it, with the vacuum along +z."}, "known_errors": ["This method's transition states missed our check against measurements: r²SCAN+rVV10 put 18 of 19, mostly of small molecules on silicon and metals, lower against the gas than experiments do, and was off by 0.38 eV on average (76% of their mean size, or 3.7 decades in a rate at 250 °C), and rev-vdW-DF2 by 0.30 eV (59%). A second check judged r²SCAN+rVV10's mean errors by pass marks that we fixed beforehand. Its measurements are mostly of small molecules, and its desorptions mostly of weakly bound ones, near 200 K. The 55 free-energy barriers to desorption from metals were 22% off, mostly too high, which passes, but is no better than guessing one value for all (rev-vdW-DF2 was 30% off, mostly too low, and misses). Without Au and Ag r²SCAN+rVV10's error is 32%, which would miss. The 31 on bare oxides and graphite were 18% off, which passes (rev-vdW-DF2 was 29% off, and misses). The 20 prefactors of desorption were 1.5 decades off, mostly too high, which only just passes, but is no better than guessing one value for all. The 16 free-energy barriers to a first reaction on metals were 26% off, mostly too low, which misses (rev-vdW-DF2 was 26% off, mostly too low, and misses). The 14 free-energy barriers to a layer's decomposition on metals were 51% off, mostly too high, which misses, and is no better than guessing one value for all (rev-vdW-DF2 was 50% off, and misses). The worst was four times too high, in a perfect layer that left its fragments no free site, and 3 more layers gave no value. The 10 chances that a precursor reacts at a collision were 4.2 decades off, too high in 8, which misses, and is no better than guessing one value for all (rev-vdW-DF2 was 4.0 decades off, too high in 8, and misses). About half of those references are our estimates from the dose that saturates a face, whereas the calculation is for its best site. The 12 chances that H₂ or CH₄ reacts at a collision with a metal were 1.6 decades off, too high in 12, which passes (rev-vdW-DF2 was 1.0 decades off, too high in 10, and passes). The 43 full layers' densities were 27% off, which misses. On metals the outcome was right for 42 of 43 molecules that react on heating, and 18 of 27 that leave whole, which misses. Another 5 of its slowest cases hadn't ended. No rate was checked for a precursor of Mo, Ru or Hf, on a native oxide, or for any precursor on a layer.", "In r²SCAN+rVV10, 39 bound states moved by 0.02 eV on average (1% of the binding), and by 0.2 eV at most. The tops of 34 fastest reactions moved by 0.11 eV (11% of the barrier): four were lower by 0.1 to 0.5 eV, and three were higher, the worst by 0.8 and 1.2 eV. Once a slower reaction's top fell by 0.5 eV, which made it the fastest. Both searches share their potentials and their rules for sites, so they can miss the same path.", "Outside the rates, energies are electronic ones, extrapolated to no smearing, with no zero-point, thermal or entropy terms and no spin–orbit coupling. They hold for this slab and coverage, and the slab's size wasn't varied for this case.", "The face is one ideal slab, without steps, defects or impurities other than any that its description names, and it carries one such molecule in each cell.", "These are calculated steps on ideal slabs, and no forecast of whether or where a film grows, even where the methods agree. A rule that we built on such steps called 22 of 50 published cases of selective deposition rightly (44%), where always saying “no selectivity” gets 25."], "doubts": ["Some of these results are doubtful; see the notes after them."], "binding": {"value": {"quantity": "adsorption energy, which is negative where it binds. With its sign turned it's the barrier to desorption, if none lies in the way of adsorption", "eV": {"r²SCAN+rVV10": -0.91, "HSE06-D3(BJ)": -0.97, "optB88-vdW": -1.15, "rev-vdW-DF2": -0.8}, "agreement": "The slab's 4 methods with dispersion agree on the sign, and span 0.35 eV, or 38% of r²SCAN+rVV10's value."}, "relaxed_poses_above_the_lowest_in_r²SCAN+rVV10_eV": "0.00, 0.02, 0.04, 0.05, 1.87, 1.94, 1.98 (it reacted). These are the relaxations' own energies, before any search for a lower magnetic state.", "held_by": "no bond or hydrogen bond, going by distances", "shortest_distances_Å": {"its H to the face's H": 2.07}, "states": {"the surface alone": {"bonded_neighbours_Å": {"H107": "N106 1.04", "N110": "H112 1.01, H111 1.02, Al86 1.86"}, "bader_charges_e": {"H107": 0.47, "N110": -1.53}, "gap_eV": {"r²SCAN+rVV10": 2.89, "HSE06-D3(BJ)": 3.47}, "band_edges_from_the_vacuum_eV": {"r²SCAN+rVV10": {"highest_filled": -5.23, "lowest_empty": -2.34}, "HSE06-D3(BJ)": {"highest_filled": -5.87, "lowest_empty": -2.4}}, "dipole_e_Å": -0.85}, "the free molecule": {"bonded_neighbours_Å": {"Mo145": "12 C at 2.27 to 2.28", "H177": "C167 1.09"}, "bader_charges_e": {"Mo145": 1.01, "H177": 0.02}, "homo_lumo_gap_eV": {"r²SCAN+rVV10": 1.87, "HSE06-D3(BJ)": 2.75}}, "the bound molecule": {"bonded_neighbours_Å": {"H107": "N106 1.04", "N110": "H112 1.01, H111 1.02, Al86 1.86", "Mo145": "12 C at 2.27 to 2.29", "H177": "C167 1.08"}, "bader_charges_e": {"H107": 0.47, "N110": -1.52, "Mo145": 1.01, "H177": 0.04, "sum over the atoms from the gas": -0.02}, "gap_eV": {"r²SCAN+rVV10": 0.6, "HSE06-D3(BJ)": 1.08}, "dipole_e_Å": -0.88}}, "vibrations": {"method": "r²SCAN+rVV10, harmonic, with imaginary wavenumbers written as negative", "moving_atoms": "C16H20Mo", "zero_point_energy_less_the_reactants_eV": 0.01, "wavenumbers_per_cm": [3174, 3170, 3163, 3160, 3153, 3151, 3139, 3137, 3136, 3136, 3089, 3088, 3081, 3077, 3045, 3041, 3007, 3005, 3003, 3001, 1543, 1523, 1503, 1494, 1491, 1482, 1481, 1476, 1469, 1466, 1462, 1459, 1427, 1423, 1419, 1402, 1386, 1384, 1335, 1329, 1328, 1322, 1263, 1254, 1212, 1208, 1155, 1151, 1143, 1134, 1090, 1080, 1069, 1063, 1023, 1020, 1014, 1007, 1000, 997, 966, 964, 924, 918, 914, 895, 872, 847, 839, 826, 815, 799, 789, 781, 771, 758, 670, 664, 646, 609, 588, 565, 501, 465, 456, 446, 433, 391, 369, 351, 344, 341, 331, 321, 244, 235, 231, 224, 166, 127, 115, 99, 97, 69, 58, 50, 44, 35, 14, 14, 9]}, "positions_Å": "Al86 -0.90 7.75 15.06; N106 -0.93 4.75 16.88; H107 -0.85 5.76 17.14; N110 -0.84 7.64 16.91; H111 -0.01 8.15 17.22; H112 -1.60 8.07 17.42; Mo145 -2.62 7.50 21.48; C146 -6.82 5.57 20.30; C147 -5.31 5.51 20.55; C148 -4.76 6.83 21.02; C149 -4.39 7.82 20.08; C150 -3.93 9.10 20.49; C151 -3.84 9.39 21.87; C152 -4.21 8.42 22.83; C153 -4.67 7.15 22.40; H154 -7.20 4.61 19.95; H155 -7.36 5.84 21.21; H156 -7.06 6.33 19.55; H157 -4.79 5.22 19.63; H158 -5.08 4.74 21.30; H159 -4.44 7.58 19.02; H160 -3.63 9.83 19.75; H161 -3.47 10.36 22.20; H162 -4.14 8.64 23.89; H163 -4.95 6.40 23.14; C164 -0.67 3.30 20.35; C165 -1.85 4.26 20.55; C166 -1.42 5.60 21.06; C167 -1.00 6.61 20.15; C168 -0.54 7.87 20.61; C169 -0.50 8.14 22.00; C170 -0.90 7.14 22.92; C171 -1.36 5.88 22.45; H172 -1.00 2.33 19.97; H173 0.05 3.72 19.64; H174 -0.14 3.13 21.29; H175 -2.56 3.81 21.25; H176 -2.38 4.39 19.60; H177 -1.04 6.42 19.08; H178 -0.24 8.62 19.90; H179 -0.17 9.10 22.36; H180 -0.87 7.34 23.99; H181 -1.68 5.12 23.16"}, "reactions": [{"sort": "loss of its PhEt to the gas", "equation": "Mo(PhEt)₂ → Mo(PhEt)* + PhEt", "outcome": "DFT's search first gave no path. All the structures that it had calculated, on any proposed path, were then linked to their near neighbours. The top that is given is the highest structure on the lowest such chain from the whole molecule to a product of this sort, perhaps at another site. That product lies at about +1.1 eV in r²SCAN+rVV10, but the products that are given are the first search's. Any doubts or notes on a saddle or a path are the first search's.", "doubts": ["Its top is the highest structure on the lowest way through all that DFT's search calculated, and may be no true saddle.", "Some of these results are doubtful; see the notes after them."], "values": [{"quantity": "barrier, from the bound molecule to the approximate top", "eV": {"r²SCAN+rVV10": 2.16, "HSE06-D3(BJ)": 2.19, "optB88-vdW": 2.1, "rev-vdW-DF2": 2.18}, "agreement": "The slab's 4 methods with dispersion span 0.09 eV, or 4% of r²SCAN+rVV10's value."}, {"quantity": "energy of the approximate top, from the reactants apart", "eV": {"r²SCAN+rVV10": 1.26, "HSE06-D3(BJ)": 1.22, "optB88-vdW": 0.95, "rev-vdW-DF2": 1.38}, "agreement": "The slab's 4 methods with dispersion agree on the sign, and span 0.43 eV, or 34% of r²SCAN+rVV10's value."}, {"quantity": "reaction energy with the by-product in the gas, from the reactants apart", "eV": {"r²SCAN+rVV10": 1.02, "HSE06-D3(BJ)": 1.0, "optB88-vdW": 0.84, "rev-vdW-DF2": 1.03}, "agreement": "The slab's 4 methods with dispersion agree on the sign, and span 0.19 eV, or 19% of r²SCAN+rVV10's value."}], "notes": ["HSE06-D3(BJ)'s values are less sure, since the program warned of the surface after the step (gap may close, unstable filling)."], "states": [{"state": "the approximate top", "lengths_Å": {"Mo145–N113": 2.61, "Mo145–C166": 3.53, "Mo145–C167": 4.16, "Mo145–C168": 4.04, "Mo145–C169": 3.28, "Mo145–C170": 2.4, "Mo145–C171": 2.48}, "bonded_neighbours_Å": {"N113": "H114 1.02, H115 1.03, Al87 1.94, Mo145 2.61", "Mo145": "8 C at 2.19 to 2.48, N113 2.61", "C166": "C167 1.38, C171 1.41, C165 1.50", "C167": "H177 1.09, C166 1.38, C168 1.41", "C168": "H178 1.08, C169 1.38, C167 1.41", "C169": "H179 1.08, C168 1.38, C170 1.41", "C170": "H180 1.08, C169 1.41, C171 1.41, Mo145 2.40", "C171": "H181 1.09, C166 1.41, C170 1.41, Mo145 2.48"}, "bader_charges_e": {"N113": -1.54, "Mo145": 0.97, "C166": 0.0, "C167": -0.03, "C168": -0.01, "C169": -0.02, "C170": -0.16, "C171": -0.13}, "gap_eV": {"r²SCAN+rVV10": 0.06, "HSE06-D3(BJ)": 0.49}, "dipole_e_Å": -1.25}, {"state": "the surface after the step", "is": "a minimum", "lengths_Å": {"Mo145–N110": 2.28}, "bonded_neighbours_Å": {"N110": "H112 1.01, H111 1.02, Al86 1.87, Mo145 2.28", "Mo145": "C171 2.19, C169 2.19, C167 2.20, C168 2.23, C170 2.23, C166 2.25, N110 2.28, N139 2.29, N113 2.29"}, "bader_charges_e": {"N110": -1.49, "Mo145": 1.27}, "moments_muB": {"cell": 0.0, "Mo145": 0.46}, "gap_eV": {"r²SCAN+rVV10": 0.02, "HSE06-D3(BJ)": 0.02}, "dipole_e_Å": -0.19, "other_bonds_since_the_reactants": "N113–Mo145 and N139–Mo145 formed"}], "vibrations_at_its_top": {"method": "r²SCAN+rVV10, harmonic, with imaginary wavenumbers written as negative", "moving_atoms": "C16H22MoN", "zero_point_energy_less_the_reactants_eV": -0.01, "wavenumbers_per_cm": [3402, 3255, 3176, 3175, 3160, 3159, 3148, 3146, 3141, 3110, 3103, 3096, 3094, 3094, 3088, 3085, 3059, 3056, 3014, 3013, 3009, 2995, 1598, 1596, 1581, 1510, 1498, 1497, 1496, 1492, 1486, 1482, 1477, 1469, 1458, 1452, 1447, 1408, 1389, 1385, 1375, 1348, 1331, 1328, 1313, 1266, 1258, 1213, 1203, 1183, 1176, 1140, 1135, 1102, 1083, 1072, 1070, 1068, 1035, 1019, 1013, 1008, 996, 991, 975, 970, 962, 910, 898, 872, 853, 845, 840, 821, 811, 803, 795, 789, 774, 772, 713, 659, 645, 629, 604, 559, 556, 551, 519, 487, 452, 442, 430, 404, 397, 382, 356, 339, 326, 313, 294, 257, 233, 218, 215, 174, 149, 124, 112, 99, 88, 82, 77, 67, 53, 45, 33, 30, 22, -132]}, "positions_Å": {"the approximate top": "Al87 1.82 0.01 15.11; N113 1.80 0.00 17.05; H114 1.64 -0.99 17.25; H115 0.88 0.43 17.17; Mo145 2.37 -0.05 19.60; C146 3.91 -3.08 22.88; C147 2.87 -2.62 21.85; C148 3.26 -1.30 21.25; C149 2.75 -0.08 21.78; C150 3.16 1.17 21.24; C151 4.13 1.19 20.19; C152 4.60 -0.01 19.63; C153 4.14 -1.26 20.14; H154 3.64 -4.04 23.32; H155 4.90 -3.18 22.41; H156 4.01 -2.35 23.69; H157 1.90 -2.53 22.34; H158 2.78 -3.37 21.06; H159 2.00 -0.11 22.56; H160 2.74 2.10 21.62; H161 4.43 2.14 19.76; H162 5.37 0.00 18.87; H163 4.50 -2.19 19.72; C164 -1.68 -3.90 20.41; C165 -0.32 -3.45 20.96; C166 -0.24 -1.95 21.02; C167 -0.74 -1.24 22.10; C168 -0.82 0.16 22.07; C169 -0.48 0.85 20.92; C170 -0.01 0.16 19.79; C171 0.22 -1.24 19.89; H172 -1.72 -4.99 20.30; H173 -2.48 -3.59 21.07; H174 -1.86 -3.45 19.43; H175 0.48 -3.83 20.31; H176 -0.16 -3.88 21.95; H177 -1.08 -1.78 22.97; H178 -1.19 0.69 22.94; H179 -0.62 1.92 20.87; H180 0.01 0.67 18.84; H181 0.54 -1.82 19.03", "the surface after the step": "Al87 1.79 -0.01 15.02; N113 1.81 -0.06 16.89; H114 0.88 0.24 17.18; H115 2.35 0.74 17.18; Mo145 2.72 -1.55 18.38; C164 -0.93 -2.67 20.19; C165 -0.16 -1.38 20.39; C166 1.33 -1.47 20.15; C167 2.06 -2.71 20.13; C168 3.48 -2.75 20.09; C169 4.20 -1.53 20.00; C170 3.53 -0.26 20.02; C171 2.10 -0.27 20.05; H172 -2.01 -2.50 20.24; H173 -0.71 -3.14 19.23; H174 -0.69 -3.41 20.96; H175 -0.33 -1.03 21.41; H176 -0.57 -0.59 19.74; H177 1.51 -3.64 20.11; H178 4.01 -3.71 20.12; H179 5.28 -1.55 19.88; H180 4.09 0.67 20.03; H181 1.57 0.68 19.97"}, "notes_on_the_results": {"doubts": ["A stretch of that way, between two like minima, has no located saddle, and a higher one may lie there.", "The relaxation of the arriving gas ran out of steps, with a largest force of 0.04 eV/Å."]}}], "other_sorts_that_were_searched": [{"sort": "addition of the face's N–H to its PhEt ligand and its Mo", "equation": "N–H* + Mo(PhEt)₂ → N–Mo(PhEt)(PhEt·H)*", "outcome": "In DFT its product fell back, with no barrier."}], "rates": {"about": "Rates are by transition-state theory, from each named method's energies on r²SCAN+rVV10's structures, with a value for each temperature. The spread is the range of the methods' logarithms. rev-vdW-DF2 and optB88-vdW are close kin, so their agreement shows little. Gases are ideal, with their translation, rigid rotation, symmetry number and spin. Calculated vibrations are r²SCAN+rVV10's harmonic ones, of the whole molecule and of the surface's light atoms that it engages. A small imaginary one counts as real, and any under 50 cm⁻¹ is raised to that. Every site is taken to cover 0.2 nm², to match the calculated one, to ignore its neighbours and to trap each molecule that strikes it while it's empty. Desorption follows from that by detailed balance. “At once” marks a constant over kT/h, about 10¹³ s⁻¹, where this theory fails and no spread is given. A reaction's rate is how fast an unreacted site is converted for good, if that were its only reaction. A product can fall back until its by-product leaves, or until a further step uses it up, which is assumed to take a second. Only the time that a site spends unreacted is counted, so a rate can exceed that step's. The rate includes the wait for a molecule, so it can't exceed the collisions, and methods that all reach that limit may still differ on the barrier. Tunnelling, other conformers and a weakly bound molecule's free gliding are left out, so the spread isn't the whole error. These are single steps on an ideal face, and not rates of growth.", "celsius": [150, 250, 350, 450], "gas_pressure_Pa": 10, "log10_collisions_with_a_site_per_second": [4.2, 4.1, 4.1, 4.0], "the_whole_molecule": {"vibrations": "calculated", "entropy_of_adsorption_J_per_mol_K_at_250_C_and_1_bar": -191, "desorption": {"log10_prefactor_per_second_at_250_C": 17.9, "arrhenius_activation_energy_eV_at_250_C": {"r²SCAN+rVV10": 0.8, "rev-vdW-DF2": 0.69, "optB88-vdW": 1.05, "HSE06-D3(BJ)": 0.86}, "log10_rate_constant_per_second": {"r²SCAN+rVV10": [8.3, 10.1, 11.4, 12.2], "rev-vdW-DF2": [9.6, 11.2, 12.3, 13.0], "optB88-vdW": [5.4, 7.8, 9.4, 10.5], "HSE06-D3(BJ)": [7.6, 9.6, 10.9, 11.8], "spread": [4.2, 3.4, 2.9, 2.5]}}, "log10_share_of_sites_taken_if_it_did_not_react": {"r²SCAN+rVV10": [-4.1, -6.0, -7.3, -8.2], "rev-vdW-DF2": [-5.4, -7.1, -8.2, -9.0], "optB88-vdW": [-1.3, -3.7, -5.3, -6.5], "HSE06-D3(BJ)": [-3.4, -5.4, -6.8, -7.8], "spread": [4.1, 3.4, 2.9, 2.5]}}, "reactions": [{"equation": "Mo(PhEt)₂ → Mo(PhEt)* + PhEt", "note": "An approximate top stands in for its transition state, so its rate is rough.", "vibrations": "calculated", "over_its_transition_state_from_the_bound_molecule": {"log10_prefactor_per_second_at_250_C": 13.0, "arrhenius_activation_energy_eV_at_250_C": {"r²SCAN+rVV10": 2.16, "rev-vdW-DF2": 2.18, "optB88-vdW": 2.1, "HSE06-D3(BJ)": 2.18}, "log10_rate_constant_per_second": {"r²SCAN+rVV10": [-12.8, -7.8, -4.5, -2.1], "rev-vdW-DF2": [-12.9, -8.0, -4.6, -2.2], "optB88-vdW": [-12.0, -7.2, -4.0, -1.6], "HSE06-D3(BJ)": [-13.0, -8.0, -4.7, -2.2], "spread": [1.0, 0.8, 0.7, 0.6]}}, "log10_chance_that_a_colliding_molecule_reacts_before_it_leaves": {"r²SCAN+rVV10": [-21.0, -18.0, -15.8, -14.3], "rev-vdW-DF2": [-22.5, -19.2, -16.9, -15.2], "optB88-vdW": [-17.4, -15.0, -13.4, -12.2], "HSE06-D3(BJ)": [-20.6, -17.6, -15.5, -14.0], "spread": [5.1, 4.2, 3.5, 3.0]}, "log10_rate_per_site_per_second": {"r²SCAN+rVV10": [-16.9, -13.8, -11.8, -10.2], "rev-vdW-DF2": [-18.4, -15.1, -12.8, -11.1], "optB88-vdW": [-13.2, -10.9, -9.3, -8.1], "HSE06-D3(BJ)": [-16.4, -13.5, -11.5, -10.0], "spread": [5.2, 4.2, 3.5, 3.0]}}]}, "notes_on_the_results": {"doubts": ["The slab is undoped, so the field of the crystal's spontaneous polarisation isn't screened by carriers. Its lowest empty level lies at its back, which narrows its gap and can take an adsorbate's electron.", "The relaxation of the free molecule ran out of steps, with a largest force of 0.04 eV/Å."]}, "run_times": ["placing of the adsorbate's starts, by geometry alone: 8 s on 4 vCPUs (Intel Xeon).", "relaxations with a learned potential, and not DFT, 2 runs (181 atoms): 3 to 70 s each on one shared H100.", "anneals by molecular dynamics, and relaxations with a learned potential, and not DFT, 2 runs (163 to 181 atoms): 46 to 73 s each on one shared H100.", "search for poses with the learned potential PET-MAD-S 1.6.0 and D3 (181 atoms): 2,310 s on 16 vCPUs (Intel Xeon).", "r²SCAN+rVV10 relaxation, with the learned potential PET-MAD choosing the steps, 15 runs (144 to 181 atoms): 24 to 469 s each on 16 vCPUs (AMD EPYC, Intel Xeon).", "r²SCAN+rVV10 single point, with a search for lower electronic states, 13 runs (144 to 181 atoms): 37 to 325 s each on 16 vCPUs (AMD EPYC, Intel Xeon).", "r²SCAN+rVV10 relaxation of a molecule in the DFT code, with the learned potential PET-MAD choosing the steps, 2 runs (37 atoms): 326 to 359 s each on 16 vCPUs (AMD EPYC).", "r²SCAN+rVV10 single point of a molecule in the DFT code, with a search for lower electronic states (37 atoms): 54 s on 16 vCPUs (AMD EPYC).", "search for the step's paths with the learned potential PET-MAD and D3(BJ), 2 runs (181 atoms): 6,594 to 12,544 s each on 32 vCPUs (AMD EPYC).", "first guesses at the step's saddles with the learned potential PET-MAD and D3(BJ), 2 runs (181 atoms): 649 to 867 s each on 16 vCPUs (Intel Xeon).", "searches for saddles and their ends with a learned potential, and not DFT, 6 runs (181 atoms): 43 to 933 s each on one shared H100.", "turning groups about their bonds, with no energies, 2 runs: 3 to 6 s each on 4 vCPUs (AMD EPYC).", "checks of the proposed structures with the learned potential PET-MAD and D3(BJ), 2 runs (181 atoms): 853 to 889 s each on 8 vCPUs (Intel Xeon).", "r²SCAN+rVV10 search for saddles and their ends in the DFT code, with the learned potential PET-MAD choosing the steps, 2 runs (181 atoms): 5,444 to 6,354 s each on 32 vCPUs (AMD EPYC).", "search for the lowest product with the learned potential PET-MAD and D3(BJ) (181 atoms): 1,132 s on 16 vCPUs (AMD EPYC).", "r²SCAN+rVV10 relaxation of a molecule in the DFT code, with the learned potential PET-MAD choosing the steps (18 atoms): 59 s on 8 vCPUs (Intel Xeon).", "r²SCAN+rVV10 single point of a molecule in the DFT code, with a search for lower electronic states (18 atoms): 96 s on 8 vCPUs (Intel Xeon).", "r²SCAN+rVV10 search near a path's top in the DFT code, with the learned potential PET-MAD choosing the steps, 2 runs (181 atoms): 533 to 993 s each on 16 vCPUs (Intel Xeon).", "rev-vdW-DF2 single point, with a search for lower electronic states, 5 runs (144 to 181 atoms): 32 to 301 s each on 16 vCPUs (AMD EPYC, Intel Xeon).", "optB88-vdW single point, with a search for lower electronic states, 5 runs (144 to 181 atoms): 30 to 624 s each on 16 vCPUs (AMD EPYC, Intel Xeon).", "HSE06-D3(BJ) single point, with a search for lower electronic states, 4 runs (163 to 181 atoms): 301 to 669 s each on 16 vCPUs (AMD EPYC, Intel Xeon).", "rev-vdW-DF2 single point of a molecule in the DFT code, with a search for lower electronic states (37 atoms): 45 s on 16 vCPUs (Intel Xeon).", "optB88-vdW single point of a molecule in the DFT code, with a search for lower electronic states (37 atoms): 25 s on 16 vCPUs (AMD EPYC).", "HSE06-D3(BJ) single point of a molecule in the DFT code, with a search for lower electronic states (37 atoms): 10 s on one H100.", "rev-vdW-DF2 single point of a molecule in the DFT code, with a search for lower electronic states (18 atoms): 26 s on 8 vCPUs (AMD EPYC).", "optB88-vdW single point of a molecule in the DFT code, with a search for lower electronic states (18 atoms): 26 s on 8 vCPUs (AMD EPYC).", "HSE06-D3(BJ) single point of a molecule in the DFT code, with a search for lower electronic states (18 atoms): 33 s on 8 vCPUs (AMD EPYC).", "HSE06-D3(BJ) single point, with a search for lower electronic states (144 atoms): 22 s on one H200.", "r²SCAN+rVV10 search for saddles and their ends in the DFT code, with the learned potential PET-MAD choosing the steps, 2 runs (181 atoms): 1,306 to 1,617 s each on 16 vCPUs (AMD EPYC, Intel Xeon).", "r²SCAN+rVV10 force constants by finite differences in the DFT code, 18 runs (37 to 181 atoms): 333 to 4,836 s each on 16 vCPUs (AMD EPYC, Intel Xeon).", "r²SCAN+rVV10 force constants by finite differences in the DFT code (18 atoms): 1,057 s on 8 vCPUs (Intel Xeon)."]}